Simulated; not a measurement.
{"material": "amorphous Si₇₉Al₁₂Ti₉ oxynitride with 37% N", "family": "silicate, aluminate and oxynitride glasses", "design": {"Al": 12, "Mg": 0, "Sr": 0, "La": 0, "Y": 0, "Sc": 0, "Ta": 0, "Ti": 9, "nitrogen": 37}, "nominal_atomic_percent": {"Si": 29.96, "Al": 4.55, "Ti": 3.41, "O": 39.11, "N": 22.97}, "method": "A learned potential (a NEP fitted to r²SCAN) cooled 16 melts of about 401 atoms from 4065 K at 7 K/ps in LAMMPS. Anions were kept from pairing in the melts, and any percentage of N in the name is of the anions. The densities and neighbours are the potential's, at 300 K, over the 16 that stayed amorphous. The mean coordination counts the anions around a cation, which lie within 2.4 Å of Al, 2.1 Å of Si and 2.55 Å of Ti, or 0.1 Å more for nitrogen. The neighbours are counted in the same way. The rest are means over small cells, which the potential quenched faster. r²SCAN in the DFT code relaxed the atoms without spin, in a cell whose volume the potential had set, and HSE06 was run on the result. A gap lies between a cell's highest filled and lowest empty levels at Γ, so tail and defect states count. The formation energy is from the elements' crystals and O₂ and N₂ molecules, with no correction. The quench is many orders of magnitude faster than any real melt's, and the glass has no hydrogen or pores, so a deposited film may be denser or lighter. This composition may crystallise, unmix or lose nitrogen when it is really melted.", "check_against_measurements": {"summary": "This method's density was compared with 56 measurements on bulk silicate, aluminate and oxynitride glasses, of which 23 were new after the potential's last refit. It was 4% low on average and 11% low at worst, in the only glass with Ta, and a change between two glasses was off by 3.7% (root mean square). Only one glass had Ti, and every one with nitrogen also had Mg, Sr, Sc, Y or La. The number density is the same quantity over the known mean mass, so it has the same errors. No deposited film was compared, and nor was any gap, formation energy or coordination number.", "properties": {"density": {"bar": "met", "least_change_taken_as_resolved": "8%"}, "number density": {"bar": "met", "least_change_taken_as_resolved": "8%"}}}, "density_g_per_cm3": {"mean": 2.701, "standard_error": 0.011}, "atoms_per_nm3": {"mean": 78.386, "standard_error": 0.328}, "mean_coordination": {"mean": 4.076, "standard_error": 0.007}, "formation_energy_ev_per_atom": {"mean": -2.158, "standard_error": 0.01}, "r2scan_gap_ev": {"mean": 1.705, "standard_error": 0.192}, "hse06_gap_ev": {"mean": 2.822, "standard_error": 0.211}, "each_glass_density_g_per_cm3": [2.619, 2.699, 2.701, 2.665, 2.69, 2.79, 2.8, 2.674, 2.701, 2.696, 2.714, 2.693, 2.671, 2.737, 2.654, 2.711], "neighbours": {"Al": {"O": {"number": 2.606, "distance_angstrom": 1.809}, "N": {"number": 1.514, "distance_angstrom": 1.895}}, "Si": {"O": {"number": 2.139, "distance_angstrom": 1.64}, "N": {"number": 1.863, "distance_angstrom": 1.734}}, "Ti": {"O": {"number": 2.493, "distance_angstrom": 1.96}, "N": {"number": 2.183, "distance_angstrom": 2.003}}}, "small_cells": {"asked": 6, "relaxed": 6, "with_hse06": 6, "whose_relaxation_ended_early": 0, "with_crystalline_order": 0}, "run_times": ["a learned potential's quench at 7 K/ps in LAMMPS, 4 melts to a run, 4 runs (401 to 403 atoms): 3,933 to 5,046 s each on 4 vCPUs (AMD EPYC).", "a learned potential's quench of 6 small cells in LAMMPS (79 atoms): 299 s on 4 vCPUs (AMD EPYC).", "r²SCAN relaxation, 6 runs (79 to 82 atoms): 17 to 127 s each on 16 vCPUs (AMD EPYC, Intel Xeon).", "r²SCAN single point, 6 runs (79 to 82 atoms): 6 to 14 s each on 16 vCPUs (AMD EPYC, Intel Xeon).", "HSE06 single point, 6 runs (79 to 82 atoms): 14 to 36 s each on 16 vCPUs (AMD EPYC, Intel Xeon)."]}